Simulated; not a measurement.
{"formula": "NaCaBe2(BO3)2F", "space_group": "Cc", "property": "Bader charges", "method": {"name": "r²SCAN, with Bader's analysis of the density", "program": "our DFT code", "known_error": "In our tests on over 100 crystals, our DFT code's and VASP's mean charges of an element differed by 0.01 e in the median, and by about 0.3 e at most, in perchlorates, where our DFT code's match a calculation with all the electrons."}, "notes": ["A Bader charge is not an oxidation state: in a salt it's usually smaller, and in an alloy it also counts how the atoms share the space.", "Our own script averages the atoms' charges, and gives any maximum of the density on a bond between two like atoms of a non-metal or metalloid to those atoms.", "The remaining notes are on the crystal's structure and ground state.", "The gap in r²SCAN is typically 20 to 30% too narrow, by our tests."], "values": {"mean_charges_e": {"Na": 0.9, "Ca": 1.64, "Be": 1.77, "B": 2.42, "O": -1.66, "F": -0.93}, "mean_basin_volumes_Å3": {"Na": 8.7, "Ca": 11.5, "Be": 1.3, "B": 1.6, "O": 15.2, "F": 13.6}}, "structure": {"cell": {"a": 4.625, "b": 8.007, "c": 14.153, "beta": 89.69}, "sites": [["Na", "4a", 0, 0.005, 0], ["Ca", "4a", 0.0119, 0.01, 0.2511], ["Be", "4a", 0.0072, 0.3189, 0.1135], ["Be", "4a", 0.0354, 0.3399, 0.8892], ["B", "4a", 0.0266, 0.3188, 0.3625], ["B", "4a", 0.4896, 0.1529, 0.1399], ["O", "4a", 0.1464, 0.4749, 0.3672], ["O", "4a", 0.1956, 0.1797, 0.3771], ["O", "4a", 0.2407, 0.2035, 0.8386], ["O", "4a", 0.2811, 0.3303, 0.6271], ["O", "4a", 0.3101, 0.2829, 0.1664], ["O", "4a", 0.3665, -0.0032, 0.1314], ["F", "4a", 0.1085, 0.3078, 0.0018]], "relaxed_in": "r²SCAN", "starting_structure": "a measured one from the Crystallography Open Database"}, "ground_state": {"method": "r²SCAN", "program": "our DFT code", "energy_above_hull_meV_per_atom": 13, "magnetic_order": "none"}, "run_times": {"this_property": ["Our DFT code, r²SCAN single point with Bader charges (26 atoms, 144 k-points): 26 s on 16 vCPUs (Intel Xeon)."]}}